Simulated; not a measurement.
{"formula": "Rb2Ba6Sb5HO", "space_group": "I4/mcm", "property": "band gap", "method": {"name": "HSE06, without phonons or spin–orbit coupling, but for the values that name the coupling", "program": "dft", "known_error": "In our tests on 150 semiconductors to which it gave 1 to 4 eV, HSE06 missed the measured gap by 0.3 eV on average, and was up to about 1 eV too narrow in ionic ones."}, "notes": ["HSE06's band edges were sought on its k-mesh, at points where the ground state's bands lie at or near their edges, and where its own levels pointed to a narrower gap. So a place that symmetry doesn't fix is usually taken from those bands, and is only rough.", "The change that spin–orbit coupling makes to the gap is from HSE06 made self-consistent with it.", "In our tests on 16 gaps under 4 eV, HSE06 with the coupling was 0.2 eV narrower than measured on average, and it can be 1 eV narrower in an ionic crystal.", "Coordinates of k are in the reciprocal axes of the conventional cell."], "structure": {"cell": {"a": 8.822, "c": 28.066}, "sites": [["Rb", "8h", 0.1677, 0.6677, 0], ["Ba", "8f", 0, 0, 0.0932], ["Ba", "16l", 0.1586, 0.6586, 0.194], ["Sb", "4a", 0, 0, 0.25], ["Sb", "16l", 0.116, 0.616, 0.3974], ["O", "4b", 0, 0.5, 0.25], ["H", "4c", 0, 0, 0]], "relaxed_in": "r²SCAN+rVV10", "starting_structure": "a calculated one from the Materials Project"}, "values": {"band_gap_eV": 1.47, "gap_type": "indirect", "valence_top_at": "zone-boundary point k = (0.5, 0.5, 0)", "conduction_bottom_at": "near k = (0.5, 0, 0.06)", "least_direct_gap_eV": 1.6, "least_direct_gap_at": "zone-boundary point k = (0.5, 0.5, 0)", "band_gap_with_spin_orbit_eV": 1.42, "least_direct_gap_with_spin_orbit_eV": 1.55}, "ground_state": {"method": "r²SCAN+rVV10", "program": "dft", "energy_above_hull_meV_per_atom": 16, "band_gap_eV": 1.1, "band_gap_with_spin_orbit_eV": 1.06, "magnetic_order": "none"}, "run_times": {"this_property": ["HSE06 single point with band energies, 2 runs (30 atoms, 9 k-points): 31 s (bands at 2 k-points) and 37 s (bands at 5 k-points) on 32 vCPUs (AMD EPYC).", "HSE06+SOC single point with band energies (30 atoms, 9 k-points, bands at 2 k-points): 3.4 min on 32 vCPUs (AMD EPYC).", "Together these used 2.4 vCPU-hours."]}}